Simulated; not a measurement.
{"formula": "CaSbO2I", "space_group": "Cmcm", "property": "electric field gradients and quadrupole couplings", "method": {"name": "r²SCAN", "program": "dft", "known_error": "In our tests on 74 crystals, 83 quadrupole couplings of various elements lay typically 10% from the measured ones, and within 25% four times in five, though small ones can be far off."}, "notes": ["The gradients are for atoms at rest. Vzz is the tensor's principal value of largest size. A coupling is the size of eQVzz/h, for the isotope's tabulated quadrupole moment Q (Stone, IAEA, INDC(NDS)-0833, 2021).", "Spin–orbit coupling is left out, which can move the gradients at and beside Sb and I. In our tests it moved some heavy elements' by next to nothing, and Bi's in Bi₂Se₃ by over half.", "The remaining notes are on the crystal's structure and ground state.", "The gap in r²SCAN is typically 20 to 30% too narrow, by our tests."], "caution": "Some of these results are doubtful; see the notes after them.", "values": {"sites": {"Ca": {"Vzz_1e21_V_per_m2": 2.16, "asymmetry": 0.27, "isotope": "43Ca", "quadrupole_coupling_size_MHz": 2.13, "highest_NQR_line_MHz": 0.454}, "Sb": {"Vzz_1e21_V_per_m2": -24.3, "asymmetry": 0.18, "isotope": "121Sb", "quadrupole_coupling_size_MHz": 319, "highest_NQR_line_MHz": 95.2}, "O": {"Vzz_1e21_V_per_m2": 5.42, "asymmetry": 0.87, "isotope": "17O", "quadrupole_coupling_size_MHz": 3.35, "highest_NQR_line_MHz": 0.906}, "I": {"Vzz_1e21_V_per_m2": 9.28, "asymmetry": 0.35, "Vzz_axis": "along b", "isotope": "127I", "quadrupole_coupling_size_MHz": 154, "highest_NQR_line_MHz": 45.3}}}, "structure": {"cell": {"a": 5.665, "b": 13.254, "c": 5.489}, "sites": [["Ca", "4c", 0, 0.0901, 0.25], ["Sb", "4c", 0, 0.4282, 0.25], ["O", "8e", 0.271, 0, 0], ["I", "4c", 0, 0.759, 0.25]], "relaxed_in": "r²SCAN", "starting_structure": "a calculated one, made by putting other elements into a structure from the Materials Project or the Crystallography Open Database and relaxing it with the learned potential PET-OMat"}, "ground_state": {"method": "r²SCAN", "program": "dft", "energy_above_hull_meV_per_atom": 0, "magnetic_order": "none"}, "notes_on_the_results": {"notes": ["By Löwdin's projections, I's p orbital along the axis of Vzz holds 1.79 electrons, and the two across it 1.83 each on average. These counts move charge from anions to cations, so they compare only between sites with like neighbours, and to about 0.03 electron. In our tests an imbalance of under 0.2 electron followed the gradient poorly.", "Where the asymmetry is near 1, Vzz's sign and axis say little."]}, "run_times": {"this_property": ["r²SCAN single point with electric field gradients (10 atoms, 200 k-points): 26 s on 4 vCPUs (Intel Xeon).", "r²SCAN single point (10 atoms, 200 k-points): 12 s on 4 vCPUs (AMD EPYC).", "Together these used 2.5 vCPU-minutes."]}}